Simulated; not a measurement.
{"formula": "LiNpNSe", "space_group": "R-3m", "property": "relaxed structure and formation energy", "method": {"name": "r²SCAN", "program": "dft", "known_error": "On compounds of Pa to Cm in our tests, with or without rVV10, it missed over 50 measured formation enthalpies by 0.07 to 0.08 eV per atom and 147 volumes by 2.2% on average."}, "notes": ["A learned potential took the relaxation's first steps, and DFT finished it. No distortion of lower symmetry was looked for, except any that an order of spins or orbitals brings, so the crystal may be unstable against one.", "The values with spin–orbit coupling rest on a further run, with no atom moved and the spins started along c. All the others leave it out. With Pa to Cm we haven't tested the coupling's effect on the formation energy against measurement, and it can differ much between functionals and between programs.", "The hull is built from a list of measured and predicted phases of these elements, in the same method. Most of those were relaxed by a learned potential and then loosely by DFT, which in a few left the potential's cell as it was.", "In our tests the cohesive energies of Th to Cm missed by up to 1 eV per atom.", "Our list of phases has no other structure of this formula, so none was compared.", "A partly filled 5f shell has several states in r²SCAN, and a calculation can end in one that is up to 0.1 eV per atom above the lowest, with another gap and another ranking of the magnetic orders.", "The moments on neptunium are the spins alone, without the orbital moment, which opposes the spin and is usually as large or larger. The real moments on neptunium, and their order, may be quite different, or they may vanish.", "Neptunium has no stable isotope, so this crystal is radioactive.", "With spin–orbit coupling a gap in r²SCAN is usually too narrow, so it needn't be nearer the real one than the gap without.", "r²SCAN can choose the wrong magnetic order, or give one to a crystal that really has none."], "values": {"formation_energy_eV_per_atom": -1.615, "energy_above_hull_meV_per_atom": 37, "cohesive_energy_eV_per_atom": 4.93, "band_gap_eV": 0.7, "gap_is_direct": true, "least_direct_gap_eV": 0.7, "density_g_per_cm3": 8.05, "volume_Å3_per_atom": 17.38, "magnetic_order": "antiferromagnetic", "kind_of_order_is_decided_in_this_method": true, "net_moment_μB_per_formula_unit": 0.0, "formation_energy_with_spin_orbit_eV_per_atom": -1.623, "band_gap_with_spin_orbit_eV": 0.54, "dimensions_of_bonding": 3, "is_polar": false, "nearest_neighbours_Å": {"Np–N": 2.29, "Li–Se": 2.43}, "neighbours": {"Li": "4 Se (3 at 2.43 and 1 at 2.64 Å) [LiSe₄ tetrahedron]", "Np": "4 N (1 at 2.29 and 3 at 2.32 Å) and 3 Se at 3.06 Å", "N": "4 Np (1 at 2.29 and 3 at 2.32 Å)", "Se": "4 Li (3 at 2.43 and 1 at 2.64 Å) and 3 Np at 3.06 Å"}, "shortest_distances_of_other_pairs_Å": {"Li–Li": 2.83, "Np–Np": 3.61, "Li–Np": 3.75}, "lowest_mixture_of_other_formulas": [{"formula": "Np2N2Se", "space_group": "P-3m1", "share_of_atoms": 0.625, "formation_energy_eV_per_atom": -1.786, "structure_is_by_analogy": true}, {"formula": "Li2Se", "space_group": "Fm-3m", "share_of_atoms": 0.375, "formation_energy_eV_per_atom": -1.429, "structure_is_from": "the Materials Project"}], "energy_above_that_mixture_meV_per_atom": 37}, "structure": {"cell": {"a": 3.904, "c": 31.591}, "sites": [["Li", "6c", 0, 0, 0.1938], ["Np", "6c", 0, 0, 0.378], ["N", "6c", 0, 0, 0.3054], ["Se", "6c", 0, 0, 0.1104]], "relaxed_in": "r²SCAN", "before_relaxation": {"source": "a calculated one from the Alexandria database", "space_group": "R-3m", "cell": {"a": 3.905, "c": 31.163}, "sites": [["Li", "6c", 0, 0, 0.1943], ["Np", "6c", 0, 0, 0.3773], ["N", "6c", 0, 0, 0.3066], ["Se", "6c", 0, 0, 0.1092]]}}, "notes_on_the_results": {"notes": ["Through its 4 Se, Li shares edges with 3 Li and 3 Np, and corners with 6 Li (Li–Se–Li 107°) and 6 Np. Through its 4 N and 3 Se, Np shares edges with 3 Li and 9 Np, and corners with 6 Li.", "The formation energy is relative to bcc Li, α-Np, N₂ molecules and trigonal Se.", "The band gap is direct, at a point near k = (0.33, 0.34, 0.25). r²SCAN puts the filled 5f levels of neptunium too high and the empty ones too low, so the real gap may be much wider than r²SCAN's. Here k is in the reciprocal axes of the conventional cell.", "Spin–orbit coupling changes the gap by at most a third, and on average narrows the direct gaps by under a third of the least one, so the bands are taken not to be inverted by it."]}, "run_times": {"relaxation_and_ground_state": ["The learned potential PET-OMat, first guess at the structure, which DFT may not use (8 atoms): 13 s on 4 vCPUs (AMD EPYC).", "r²SCAN single point, 6 runs (8 atoms): from 29 s (338 k-points, light settings) to 2.5 min (338 k-points, spin-polarised) on 4 vCPUs (Intel Xeon), summing to 8.2 min.", "r²SCAN single point, 7 runs (spin-polarised): from 34 s (16 atoms, 169 k-points, light settings) to 2.0 min (16 atoms, 196 k-points, light settings) on 16 vCPUs, summing to 8.9 min.", "r²SCAN relaxation, 2 runs (8 atoms, spin-polarised, 7 steps): 93 s (432 k-points) and 95 s (169 k-points) on 16 vCPUs (Intel Xeon).", "r²SCAN single point with band energies (8 atoms, 338 k-points, bands at 89 k-points, spin-polarised): 36 s on 16 vCPUs (Intel Xeon).", "r²SCAN single point with band energies, 3 runs (8 atoms, spin-polarised): from 56 s (100 k-points, bands at 9 k-points) to 2.1 min (338 k-points, bands at 43 k-points) on 4 vCPUs (Intel Xeon), summing to 5.0 min.", "r²SCAN+SOC single point with band energies (8 atoms, 100 k-points, bands at 9 k-points): 3.2 min on 4 vCPUs (Intel Xeon).", "r²SCAN+SOC single point with band energies (8 atoms, 100 k-points, with a search for the band edges over many further k-points): 92 s on 16 vCPUs (Intel Xeon).", "Together these used 4.9 vCPU-hours."]}}